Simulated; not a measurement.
{"formula": "CuAuIn2Te4", "space_group": "I-4", "property": "second-order optical susceptibility", "method": {"name": "r²SCAN perturbation theory to third order, for the electrons at low frequency with the ions held, on the structure from r²SCAN+rVV10", "program": "The DFT code, with our own scripts for the figures over directions", "known_error": "The error of these figures isn't known, since our tests against measurement counted no such run."}, "notes": ["The response has local fields but no excitons, and keeps r²SCAN's own gap, which is about 0.1 eV on its k-mesh, though a mesh can miss the band edges.", "Copper's filled 3d levels lie too high in r²SCAN, which often makes the gap far too narrow, so the electrons' response may be several times too large.", "The remaining notes are on the crystal's structure and ground state.", "r²SCAN+rVV10 puts Cu's and Ag's filled d levels too high, so such a compound's gap is typically 0.6 to 1.1 eV too narrow, and can close."], "caution": "Some of these results are doubtful; see the notes after them.", "structure": {"cell": {"a": 6.293, "c": 12.62}, "sites": [["Cu", "2a", 0, 0, 0], ["Au", "2c", 0, 0.5, 0.25], ["In", "2b", 0, 0, 0.5], ["In", "2d", 0, 0.5, 0.75], ["Te", "8g", 0.2267, 0.2386, 0.1202]], "relaxed_in": "r²SCAN+rVV10", "starting_structure": "a calculated one from the Open Quantum Materials Database"}, "values": {"powder_d_pm_per_V": null, "largest_d_with_pump_and_harmonic_polarised_alike_pm_per_V": null}, "ground_state": {"method": "r²SCAN+rVV10", "program": "dft", "energy_above_hull_meV_per_atom": 25, "magnetic_order": "none"}, "notes_on_the_results": {"notes": ["This run failed a check, so its figures are only in these notes, as calculated, and aren't given as values. In r²SCAN+rVV10 the gap is only 0.09 eV, under our limit of 0.3 eV, below which a response of third order may be far off. In r²SCAN+rVV10 the least direct gap is only 0.09 eV, under our limit of 0.7 eV, below which a response of third order depends strongly on the gap, and may not be converged.", "d = χ⁽²⁾/2 in pm/V, with x, y and z along a, b and c: d₁₄ = +848, d₃₁ = −67.2, and symmetry gives the rest.", "Kurtz and Perry's root mean square over orientations, as for a powder, is 719 pm/V. With the pump and its harmonic polarised alike, d reaches 982 pm/V, at θ = 55° from z and φ = −43° from x.", "The electrons' refractive index at low frequency is 3.911 for light polarised across c and 3.793 along it. Miller's ratio, the powder's d over the cube of the mean susceptibility of 14.0, is 0.262 pm/V. The run bounds its own numerical error at 1.19 pm/V in an entry of d.", "Spin–orbit coupling, which this response leaves out, closes the crystal's calculated gap, and if it closes the real one these values don't hold."]}, "run_times": {"this_property": ["r²SCAN DFPT Raman tensors and χ⁽²⁾ with their ground state (8 atoms, 4×4×4 k-mesh, 8×8×8 k-mesh for the density and further k-points of its own for the field's response): 17 min on 16 vCPUs (AMD EPYC)."]}}